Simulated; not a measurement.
{"formula": "RbGd2CuSe4", "space_group": "Cmcm", "property": "surface energy and band edges", "of": {"face": "(1 0 0)", "termination": "RbGd2CuSe4, with RbGd2CuSe4 at 2.07 Å beneath it as cut"}, "method": {"name": "r²SCAN+rVV10 on a slab", "program": "dft", "known_error": "Magnets with a gap are untested, and on ten faces of other crystals ionisation energies were on average 0.8 eV too low in r²SCAN and 0.4 eV off in HSE06, and up to 1.7 and 1.1 too low."}, "notes": ["The slab was started in the crystal's magnetic order, and no other was tried at the face.", "The moments are sizes, for each element's outermost atoms, however deep those lie. Each is within a sphere whose radius is about 0.4 of its atom's shortest bond, so a change in that bond at the face changes the value by that alone.", "The cut breaks 7.8 Gd–Se (2.85 to 2.96 Å), 5.9 Rb–Se (3.29 to 3.40 Å) and 2.0 Cu–Se (2.45 Å) bonds per nm², for the two new faces together.", "The slab's atoms weren't shaken in DFT, so any distortion that orders the orbitals at the face may have been missed. In our tests with a U on six faces whose ions have a choice of orbitals, shaking lowered two surface energies, by 12 and 23%.", "The slab is bare and stoichiometric. A learned potential (PET-OMat, with Tb for Gd) chose its cut and starting positions, from which r²SCAN+rVV10 relaxed it, with its middle held. A reconstruction may have been missed.", "The remaining notes are on the crystal's structure and ground state.", "r²SCAN+rVV10 can choose the wrong magnetic order, or give one to a crystal that really has none."], "caution": "The crystal's structure or ground state is in some doubt; see the notes after the results.", "structure": {"cell": {"a": 4.139, "b": 14.245, "c": 14.341}, "sites": [["Rb", "4c", 0, 0.1089, 0.25], ["Gd", "8f", 0, 0.3655, 0.0627], ["Cu", "4c", 0, 0.8372, 0.25], ["Se", "4a", 0, 0, 0], ["Se", "4c", 0, 0.4293, 0.25], ["Se", "8f", 0, 0.2633, 0.6117]], "relaxed_in": "r²SCAN+rVV10", "starting_structure": "a measured one from the Crystallography Open Database", "slab": {"atoms": 128, "thickness_A": 16.6, "surface_cell": {"a": 14.25, "b": 14.34, "gamma": 90.0}}}, "values": {"surface_energy_J_per_m2": 0.83, "ionisation_energy_eV": 4.48, "electron_affinity_eV": 3.39, "gap_at_face_eV": 1.08, "tensile_surface_stress_averaged_over_directions_N_per_m": 0.4, "outer_atoms_move_out_from_slab_middle_A": {"Rb": 0.24, "Gd": -0.31, "Cu": -0.44, "Se": {"least": -0.17, "greatest": 0.33}}, "moment_within_spheres_of_topmost_atoms_μB": {"Gd": 6.98}, "their_moment_within_spheres_in_the_crystal_μB": {"Gd": 6.98}}, "ground_state": {"method": "r²SCAN+rVV10", "program": "dft", "energy_above_hull_meV_per_atom": 0, "magnetic_order": "antiferromagnetic"}, "notes_on_the_results": {"notes": ["A calculation of the band edges in HSE06 failed.", "The remaining notes are on the crystal's structure and ground state.", "At its size, the gap in r²SCAN+rVV10 is typically 20 to 40% too narrow, by our tests, and can be under half the real one."]}, "run_times": {"this_property": ["The learned potential PET-OMat, first guess at the structure, which DFT may not use (16 atoms): 9 s on 4 vCPUs (AMD EPYC).", "The learned potential PET-OMat, screening and relaxations of candidate slabs, 4 runs (at most 96 atoms): from 42 s (1 face) to 8.2 min (14 faces) on 16 vCPUs (AMD EPYC), summing to 12 min.", "r²SCAN+rVV10 single point, 18 runs (spin-polarised): from 19 s (16 atoms, 15 k-points, cell with vacuum) to 9.7 min (64 atoms, 42 k-points, cell with vacuum) on 16 vCPUs, summing to 42 min.", "r²SCAN+rVV10 single point, 3 runs (16 atoms, spin-polarised): from 39 s (9 k-points, cell with vacuum) to 1.7 min (30 k-points) on 4 vCPUs (Intel Xeon), summing to 3.7 min.", "r²SCAN+rVV10 relaxation in a fixed cell, 7 runs (spin-polarised, cell with vacuum): from 22 s (16 atoms, 16 k-points, 5 steps) to 7.9 min (64 atoms, 12 k-points, 7 steps) on 16 vCPUs, summing to 22 min.", "r²SCAN+rVV10 relaxation in a fixed cell (128 atoms, 4 k-points, spin-polarised, cell with vacuum, 6 steps): 14 min on 32 vCPUs (Intel Xeon).", "r²SCAN+rVV10 single point with band energies, 4 runs (spin-polarised, cell with vacuum): from 96 s (32 atoms, 15 k-points, bands at 32 k-points) to 18 min (128 atoms, 4 k-points, bands at 12 k-points) on 16 vCPUs (AMD EPYC), summing to 31 min.", "r²SCAN+rVV10 single point with band energies (16 atoms, 20 k-points, bands at 1 k-point, spin-polarised): 73 s on 4 vCPUs (Intel Xeon).", "HSE06 single point, 4 runs (spin-polarised): from 75 s (16 atoms, 9 k-points, cell with vacuum) to 13 min (32 atoms, 8 k-points, cell with vacuum) on 16 vCPUs, summing to 23 min.", "HSE06 single point, out of memory (80 atoms, 4 k-points, spin-polarised, cell with vacuum): 25 s on 16 vCPUs (AMD EPYC).", "Together these used 42 vCPU-hours.", "These runs were for 4 cuts of its faces together."]}}